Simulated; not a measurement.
{"formula": "Li3CaVN3", "space_group": "R-3", "property": "refractive index and optical absorption", "method": {"name": "r²SCAN by independent particles, moved to HSE06's gap, without excitons, local fields, phonons or spin–orbit coupling", "program": "dft", "known_error": "In our tests on 54 crystals with direct gaps over 1.2 eV, it missed the refractive index measured below the gap by 3% on average, while Abbe numbers were about a quarter too high, and absorption near the edge was often only half the measured."}, "notes": ["The onsets share the error of HSE06's gap. In our tests on 150 semiconductors to which it gave 1 to 4 eV, HSE06 missed the measured gap by 0.3 eV on average, and was up to about 1 eV too narrow in ionic ones.", "Coordinates of k are in the reciprocal axes of the conventional cell.", "The remaining notes are on the crystal's structure and ground state.", "The gap in r²SCAN is typically 20 to 30% too narrow, by our tests."], "values": {"refractive_index_at_long_wavelengths": 2.32, "electronic_permittivity": 5.36, "refractive_index_at_589_nm": 2.44, "refractive_index_at_589_nm_by_polarisation": {"across c": 2.45, "along c": 2.4}, "birefringence_at_long_wavelengths": 0.077, "birefringence_at_589_nm": 0.05, "abbe_number": 15, "onset_of_direct_absorption_at_1_per_μm_eV": 3.66, "onset_above_band_gap_eV": 0.02, "onset_of_direct_absorption_at_10_per_μm_eV": 3.71, "direct_absorption_at_589_nm_per_μm": 0, "efficiency_of_an_ideal_solar_cell_0.5_μm_thick_by_direct_absorption_percent": 0.7}, "structure": {"cell": {"a": 5.782, "c": 18.689}, "sites": [["Li", "18f", 0.0276, 0.3995, 0.37], ["Ca", "6c", 0, 0, 0.1598], ["V", "6c", 0, 0, 0.4325], ["N", "18f", 0.0061, 0.303, 0.5883]], "relaxed_in": "r²SCAN", "starting_structure": "a calculated one from the Open Quantum Materials Database"}, "ground_state": {"method": "r²SCAN", "program": "dft", "energy_above_hull_meV_per_atom": 21, "magnetic_order": "none"}, "notes_on_the_results": {"notes": ["Every transition is moved up by 1.00 eV, which makes the least direct gap 3.66 eV, as in HSE06. That is also its band gap, to within 0.02 eV.", "The transition across r²SCAN's least direct gap, at the zone-boundary point k = (0, 0.5, 1), is weak: its Kane energy 2|p|²/m is 0.33 eV, as a mean over polarisations (0.13 across c and 0.73 along c). The first transition at that point whose mean Kane energy is 1 eV or more lies 0.99 eV higher. But absorption is strong just above that gap, so the transition across the least direct gap doesn't describe the edge.", "Up to 11 eV, the mean ε₂, smoothed by 0.1 eV, has peaks of 1.5 at 3.8 eV, 9.2 at 4.5 eV and 11 at 5.7 eV."]}, "run_times": {"this_property": ["HSE06 single point with band energies (16 atoms, 4×4×4 k-mesh, bands at 2 k-points): 29 s on 16 vCPUs (Intel Xeon).", "r²SCAN single point with independent-particle optics (16 atoms, 100 k-points, 110 bands, k·p interpolation between the k-points): 48 s on 4 vCPUs (Intel Xeon).", "r²SCAN single point with independent-particle optics (16 atoms, 100 k-points, 1 k-point for the optics, 44 empty bands): 14 s on 4 vCPUs (Intel Xeon).", "Together these used 12 vCPU-minutes."]}}